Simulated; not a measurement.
{"formula": "Tl3TaS4", "space_group": "I-43m", "property": "relaxed structure and ground state", "method": {"name": "vdW-DF3-opt2", "program": "VASP 6.6.1", "in_general": "The crystal is relaxed with density functional theory in VASP, a plane-wave PAW code, using vdW-DF3-opt2, a nonlocal van der Waals functional, with spin. DFT starts from a learned potential's guess (PET-MAD or PET-OMat) where that lies near the starting structure, and from the starting structure too where the guess goes far. A few collinear magnetic orders are tried wherever a moment survives, and the relaxation keeps the starting symmetry unless such an order lowers it. All this is at 0 K, for perfectly ordered crystals, without zero-point energy, spin–orbit coupling or a Hubbard U. VASP gives the energies, forces and stresses, and our own optimiser moves the atoms and the cell, with the stress corrected for the finite cutoff.", "caveats": ["Spin–orbit coupling, which is left out, may narrow this gap. In our tests on 202 insulators with thallium, pooled over methods from PBE and r²SCAN to hybrids and G₀W₀, it took 0.15 eV off the gap in the median, and up to 1.0."]}, "structure": {"cell": {"a": 7.666}, "sites": [["Tl", "6b", 0, 0.5, 0.5], ["Ta", "2a", 0, 0, 0], ["S", "8c", 0.1722, 0.1722, 0.1722]], "relaxed_in": "vdW-DF3-opt2", "starting_structure": "a measured one from the Crystallography Open Database", "before_relaxation": {"space_group": "I-43m", "cell": {"a": 7.67}, "sites": [["Tl", "6b", 0, 0.5, 0.5], ["Ta", "2a", 0, 0, 0], ["S", "8c", 0.18, 0.18, 0.18]]}}, "values": {"volume_Å3_per_atom": 28.15, "density_g_per_cm3": 6.8, "formation_energy_eV_per_atom": -0.705, "band_gap_eV": 2.43, "least_direct_gap_eV": 2.5, "magnetic_order": "none"}, "measured": ["Measured at an unlisted temperature: a = 7.670 Å (Crevecoeur, Acta Crystallographica 17, 757, 1964; COD 2310548). The relaxed volume is 0.2% smaller. In the measured cell, the relaxed fractional coordinates put every atom within 0.11 Å of its measured place. One Ta atom's 4 nearest S in the measured crystal lie at a mean of 2.39 Å, and in the relaxed one the same atoms lie at a mean of 2.29 Å. Either the calculation or the measurement may be at fault, since published coordinates are often much less sure than the cell."], "notes_on_the_results": {"notes": ["Relaxed Tl₃TaS₄: space group I-43m, 8 atoms in the primitive cell, 28.15 Å³ per atom, 6.80 g/cm³", "Neighbours: Tl has 4 S at 3.13 Å [TlS₄, with angles of 73 and 130°]. Ta has 4 S at 2.29 Å [TaS₄ tetrahedron]. S has 1 Ta at 2.29 Å and 3 Tl at 3.13 Å. The shortest Tl–Tl distance is 3.83 Å and Tl–Ta 3.83 Å.", "Formation energy: −0.705 eV per atom, from hcp Tl (space group P6_3/mmc), bcc Ta (space group Im-3m) and orthorhombic S₈ (space group Fddd).", "Magnetism: no moments survive from a start with parallel spins.", "Band gap (vdW-DF3-opt2): 2.43 eV, indirect, from N to H. The least direct gap is 2.50 eV, at N. Spin–orbit coupling, which is left out, may narrow this gap. In our tests on 202 insulators with thallium, pooled over methods from PBE and r²SCAN to hybrids and G₀W₀, it took 0.15 eV off the gap in the median, and up to 1.0."]}, "run_times": {"this_calculation": ["VASP, vdW-DF3-opt2 single point (8 atoms, 3×3×3 k-mesh, spin-polarised, light settings): 39 s on 16 vCPUs (AMD EPYC).", "The learned potential PET-OMat, finite-difference Hessian to precondition DFT's relaxation, 2 runs (8 atoms): 10 to 13 s each on 4 vCPUs (AMD EPYC).", "VASP, vdW-DF3-opt2 relaxation, 2 runs (8 atoms): 96 s (5×5×5 k-mesh, 3 steps) and 1.9 min (3×3×3 k-mesh, 4 steps) on 16 vCPUs (AMD EPYC).", "VASP, vdW-DF3-opt2 single point with band energies (8 atoms, 4×4×4 k-mesh, bands at 71 k-points): 3.5 min on 16 vCPUs (AMD EPYC).", "Together these used 2.1 vCPU-hours."]}}